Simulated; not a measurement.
{"formula": "ZnBe3Te4", "space_group": "P-43m", "property": "point defect", "of": {"defect": "N on Te's site"}, "method": {"name": "HSE06 supercell at one k-point, with the atoms held where r²SCAN left them after a search in PBEsol, and corrected for its size", "program": "VASP 6.6.1, with our DFT code for the band gap and the permittivities, and pydefect 0.10.1 for the correction", "known_error": "Only two deep acceptors' levels were checked, which were 0.06 and 0.13 eV deeper than measured."}, "notes": ["Charges from +1 to −1 were calculated, in a supercell of 48 atoms whose images lie 10.0 Å apart. There, at one mean-value k-point, away from Γ, VASP relaxed ten defect structures with PBEsol, and then, with r²SCAN, the best at each charge that the defect held. A relaxation stops, often at its first step in the second functional, once it is predicted to gain under 4 meV more in the first or 8 meV in the second, and that gain is counted. One that runs out of steps may have up to 50 meV left. The size correction (after Kumagai and Oba) uses a static permittivity of 8.8.", "Only the nearest neighbours are listed, so longer bonds may be left out.", "The remaining notes are on the crystal's structure and ground state.", "The gap in r²SCAN is typically 20 to 30% too narrow, by our tests.", "With spin–orbit coupling a gap in r²SCAN is usually too narrow, so it needn't be nearer the real one than the gap without."], "caution": "Some of these results are doubtful; see the notes after them.", "values": {"host_band_gap_eV": 2.71, "stable_charges": [0, -1], "transition_levels": [{"charges": "0/-1", "above_valence_band_eV": 0.12, "below_conduction_band_eV": 2.59, "kind": "shallow acceptor"}]}, "structure": {"cell": {"a": 5.777}, "sites": [["Zn", "1a", 0, 0, 0], ["Be", "3c", 0, 0.5, 0.5], ["Te", "4e", 0.2595, 0.2595, 0.2595]], "relaxed_in": "r²SCAN", "starting_structure": "a calculated one, made by putting other elements into a structure from the Materials Project or the Crystallography Open Database and relaxing it with the learned potential PET-OMat"}, "ground_state": {"method": "r²SCAN", "program": "our DFT code", "energy_above_hull_meV_per_atom": 17, "magnetic_order": "none"}, "notes_on_the_results": {"notes": ["VASP then ran HSE06 on two of the defect's structures and on the perfect cell, with the atoms held. Those are the states that were stable in r²SCAN or might become so, and the hybrid hasn't tested any other charge. The valence-band top is the perfect cell's highest level, moved by r²SCAN's step from its k-point to the true top, and the gap of 2.7 eV is HSE06's by our DFT code. These values leave out spin–orbit coupling, which narrows the ground state's gap by 0.28 eV.", "As the Fermi level rises through the gap, the defect's charge goes from 0 to −1. (0/−1) is shallow: no deeper state of its hole was found, and a hydrogen-like model with a calculated band mass of 0.67 free-electron masses binds it by roughly 0.12 eV. No positive state was found to be stable in the gap.", "Counting from the valence-band top, the study from r²SCAN's energies, in the same gap, has (0/−1) shallow, about 0.12 eV from the valence-band top by a hydrogen-like model.", "At a charge of −1, it has 3 Be at 1.69 Å and 1 Zn at 2.06 Å, where Te had 3 Be at 2.47 Å and 1 Zn at 2.60 Å, and 3 Be atoms have moved 0.7 to 0.8 Å towards the defect's site.", "In HSE06 some of the charge is in a band at a charge of 0, so that state is left out.", "These further numbers aren't settled. A state at a charge of 0 isn't counted, since some of the charge is in a band. If it is counted, then by HSE06's own states, at 0 and −1, (0/−1) lies 0.13 eV inside the valence band. The energy of so spread a hole depends on the cell. At its one k-point, the perfect crystal's highest filled level lies 0.60 eV below the valence-band top, and the hole gains up to 0.11 eV by exchange with itself.", "A shallow level's depth isn't the hybrid's own, since the model takes its mass and permittivity from the study in r²SCAN. HSE06 often makes so wide a gap too narrow, by a few tenths of an eV or, in the widest, by over 2 eV, so levels may lie further from one edge or both than is given, and one just inside the true gap may be missed."]}, "run_times": {"this_property": ["Our DFT code, r²SCAN single point (8 atoms, 54 k-points): 6 s on 4 vCPUs (AMD EPYC).", "Our DFT code, HSE06 single point (8 atoms, 54 k-points): 15 s on 16 vCPUs (AMD EPYC).", "Our DFT code, r²SCAN single point with band energies (8 atoms, 5×5×5 k-mesh, bands at 4 k-points): 8 s on 4 vCPUs (AMD EPYC).", "Our DFT code, r²SCAN DFPT Γ-point phonons, permittivity and Born charges with their ground state (8 atoms, 5×5×5 k-mesh, further k-points of its own for the field's response): 18 s on 16 vCPUs (AMD EPYC).", "pydefect, finite-size charge corrections, 10 runs: 2 to 3 s each on 4 vCPUs (AMD EPYC), summing to 22 s.", "Its runs, timed or not, include those on the perfect crystal, and the semilocal search for the defect's structures."]}}